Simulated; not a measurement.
{"series": "dissociative adsorption, as the face changes (reaction: SiH₄(g) → SiH₃* + H*; crystal: Si; cover of the other sites: H; site's atoms: Si and Ge)", "what_changes": "the face", "about": "These values are gathered from the members' own records, and the series may have further members that aren't given here. A pair of members is compared in the methods that have both. The methods disagree on it if two put it in opposite orders, each by more than any stated margin, and it's otherwise too close to tell if one is within that margin. Signs are counted likewise. A percentage is null where the mean size is within the margin. Agreement between methods doesn't show that they're right.", "quantities": [{"quantity": "the barrier from the lowest earlier minimum on the surface to the saddle, in eV", "methods_and_checks": [{"for": ["(001)-2×1 with rebonded SB steps, at two neighbouring rebonded atoms at a step's foot (bare Si and bare Ge)"], "about": "Plane-wave PAW DFT on slabs in the DFT code, with no zero-point terms. A learned potential proposed the structures, r²SCAN+rVV10 converged them, and any other method is a single point on those. This sort of step missed our check against measurements. Against 3 measured activation energies of hydrides' and HCl's sticking on Si(001) and Ge(001), with zero-point terms added and the lowest of our mechanisms for each, r²SCAN+rVV10 was off by 0.33 eV on average (98% of their mean size), and too low in each. On the same structures the error was 0.26 eV (77%) in HSE06-D3(BJ), 0.21 eV (62%) in rev-vdW-DF2, 0.19 eV (57%) in RPBE. An apparent activation energy of sticking is only a rough measure of the saddle's energy from the gas. RPBE has no dispersion term, so can put a state that dispersion binds, as it does a large adsorbed molecule, far too high. The methods' agreement is therefore also counted without it."}, {"for": ["(001)-2×1, at the two atoms of one dimer (bare Si and bare Ge)", "(110), at two bonded surface atoms (bare Si and bare Ge)"], "about": "Plane-wave PAW DFT on slabs in the DFT code, with no zero-point terms. A learned potential proposed the structures, r²SCAN+rVV10 converged them, and any other method is a single point on those. This sort of step missed our check against measurements. Against 3 measured activation energies of hydrides' and HCl's sticking on Si(001) and Ge(001), with zero-point terms added and the lowest of our mechanisms for each, r²SCAN+rVV10 was off by 0.33 eV on average (98% of their mean size), and too low in each. On the same structures the error was 0.26 eV (77%) in HSE06-D3(BJ), 0.21 eV (62%) in rev-vdW-DF2, 0.19 eV (57%) in RPBE. An apparent activation energy of sticking is only a rough measure of the saddle's energy from the gas. RPBE has no dispersion term, so can put a state that dispersion binds, as it does a large adsorbed molecule, far too high. The methods' agreement is therefore also counted without it. A value “on a cluster” is a hybrid's on the slab, corrected to the named method on a cluster that is cut from it, and so isn't independent of that hybrid's."}], "members": [{"member": "(001)-2×1 with rebonded SB steps, at two neighbouring rebonded atoms at a step's foot (bare Si and bare Ge)", "r²SCAN+rVV10": 0.1, "HSE06-D3(BJ)": 0.15, "rev-vdW-DF2": 0.13, "RPBE": 0.1}, {"member": "(001)-2×1, at the two atoms of one dimer (bare Si and bare Ge)", "r²SCAN+rVV10": 0.28, "CCSD(T) on a cluster": 0.4, "HSE06-D3(BJ)": 0.32, "rev-vdW-DF2": 0.38, "RPBE": 0.37, "ωB97M-V": 0.44}, {"member": "(110), at two bonded surface atoms (bare Si and bare Ge)", "r²SCAN+rVV10": 0.41, "CCSD(T) on a cluster": 0.57, "HSE06-D3(BJ)": 0.46, "rev-vdW-DF2": 0.51, "RPBE": 0.44, "ωB97M-V on a cluster": 0.59}], "agreement": {"margin": 0.03, "all methods but RPBE and CCSD(T) on a cluster and ωB97M-V on a cluster": {"on_each_member's_sign": {"agree": 3, "disagree": 0}, "on_each_pair's_order": {"agree": 3, "disagree": 0}}, "all methods": {"on_each_member's_sign": {"agree": 3, "disagree": 0}, "on_each_pair's_order": {"agree": 3, "disagree": 0}}, "HSE06-D3(BJ) against r²SCAN+rVV10": {"on_each_member's_sign": {"agree": 3, "disagree": 0}, "on_each_pair's_order": {"agree": 3, "disagree": 0}, "mean_difference": 0.0467, "mean_absolute_difference_as_percent_of_the_mean_size": 17.7, "mean_absolute_difference_in_changes_between_members_as_percent_of_their_mean_size": 3.2}, "rev-vdW-DF2 against r²SCAN+rVV10": {"on_each_member's_sign": {"agree": 3, "disagree": 0}, "on_each_pair's_order": {"agree": 3, "disagree": 0}, "mean_difference": 0.0767, "mean_absolute_difference_as_percent_of_the_mean_size": 29.1, "mean_absolute_difference_in_changes_between_members_as_percent_of_their_mean_size": 22.6}, "RPBE against r²SCAN+rVV10": {"on_each_member's_sign": {"agree": 3, "disagree": 0}, "on_each_pair's_order": {"agree": 3, "disagree": 0}, "mean_difference": 0.04, "mean_absolute_difference_as_percent_of_the_mean_size": 15.2, "mean_absolute_difference_in_changes_between_members_as_percent_of_their_mean_size": 29.0}, "CCSD(T) on a cluster against r²SCAN+rVV10": {"on_each_member's_sign": {"agree": 2, "disagree": 0}, "on_each_pair's_order": {"agree": 1, "disagree": 0}, "mean_difference": 0.14, "mean_absolute_difference_as_percent_of_the_mean_size": 40.6, "mean_absolute_difference_in_changes_between_members_as_percent_of_their_mean_size": 30.8}}}, {"quantity": "the largest rise on the whole way from the reactants to the products, any desorption included, in eV", "methods_and_checks": [{"for": ["(001)-2×1 with rebonded SB steps, at two neighbouring rebonded atoms at a step's foot (bare Si and bare Ge)"], "about": "Plane-wave PAW DFT on slabs in the DFT code, with no zero-point terms. A learned potential proposed the structures, r²SCAN+rVV10 converged them, and any other method is a single point on those. This sort of step missed our check against measurements. Against 3 measured activation energies of hydrides' and HCl's sticking on Si(001) and Ge(001), with zero-point terms added and the lowest of our mechanisms for each, r²SCAN+rVV10 was off by 0.33 eV on average (98% of their mean size), and too low in each. On the same structures the error was 0.26 eV (77%) in HSE06-D3(BJ), 0.21 eV (62%) in rev-vdW-DF2, 0.19 eV (57%) in RPBE. An apparent activation energy of sticking is only a rough measure of the saddle's energy from the gas. RPBE has no dispersion term, so can put a state that dispersion binds, as it does a large adsorbed molecule, far too high. The methods' agreement is therefore also counted without it."}, {"for": ["(001)-2×1, at the two atoms of one dimer (bare Si and bare Ge)", "(110), at two bonded surface atoms (bare Si and bare Ge)"], "about": "Plane-wave PAW DFT on slabs in the DFT code, with no zero-point terms. A learned potential proposed the structures, r²SCAN+rVV10 converged them, and any other method is a single point on those. This sort of step missed our check against measurements. Against 3 measured activation energies of hydrides' and HCl's sticking on Si(001) and Ge(001), with zero-point terms added and the lowest of our mechanisms for each, r²SCAN+rVV10 was off by 0.33 eV on average (98% of their mean size), and too low in each. On the same structures the error was 0.26 eV (77%) in HSE06-D3(BJ), 0.21 eV (62%) in rev-vdW-DF2, 0.19 eV (57%) in RPBE. An apparent activation energy of sticking is only a rough measure of the saddle's energy from the gas. RPBE has no dispersion term, so can put a state that dispersion binds, as it does a large adsorbed molecule, far too high. The methods' agreement is therefore also counted without it. A value “on a cluster” is a hybrid's on the slab, corrected to the named method on a cluster that is cut from it, and so isn't independent of that hybrid's."}], "members": [{"member": "(001)-2×1 with rebonded SB steps, at two neighbouring rebonded atoms at a step's foot (bare Si and bare Ge)", "r²SCAN+rVV10": 0.1, "HSE06-D3(BJ)": 0.15, "rev-vdW-DF2": 0.13, "RPBE": 0.1}, {"member": "(001)-2×1, at the two atoms of one dimer (bare Si and bare Ge)", "r²SCAN+rVV10": 0.28, "CCSD(T) on a cluster": 0.4, "HSE06-D3(BJ)": 0.32, "rev-vdW-DF2": 0.38, "RPBE": 0.42, "ωB97M-V": 0.44}, {"member": "(110), at two bonded surface atoms (bare Si and bare Ge)", "r²SCAN+rVV10": 0.41, "CCSD(T) on a cluster": 0.57, "HSE06-D3(BJ)": 0.46, "rev-vdW-DF2": 0.51, "RPBE": 0.61, "ωB97M-V on a cluster": 0.59}], "agreement": {"margin": 0.03, "all methods but RPBE and CCSD(T) on a cluster and ωB97M-V on a cluster": {"on_each_member's_sign": {"agree": 3, "disagree": 0}, "on_each_pair's_order": {"agree": 3, "disagree": 0}}, "all methods": {"on_each_member's_sign": {"agree": 3, "disagree": 0}, "on_each_pair's_order": {"agree": 3, "disagree": 0}}, "HSE06-D3(BJ) against r²SCAN+rVV10": {"on_each_member's_sign": {"agree": 3, "disagree": 0}, "on_each_pair's_order": {"agree": 3, "disagree": 0}, "mean_difference": 0.0467, "mean_absolute_difference_as_percent_of_the_mean_size": 17.7, "mean_absolute_difference_in_changes_between_members_as_percent_of_their_mean_size": 3.2}, "rev-vdW-DF2 against r²SCAN+rVV10": {"on_each_member's_sign": {"agree": 3, "disagree": 0}, "on_each_pair's_order": {"agree": 3, "disagree": 0}, "mean_difference": 0.0767, "mean_absolute_difference_as_percent_of_the_mean_size": 29.1, "mean_absolute_difference_in_changes_between_members_as_percent_of_their_mean_size": 22.6}, "RPBE against r²SCAN+rVV10": {"on_each_member's_sign": {"agree": 3, "disagree": 0}, "on_each_pair's_order": {"agree": 3, "disagree": 0}, "mean_difference": 0.113, "mean_absolute_difference_as_percent_of_the_mean_size": 43.0, "mean_absolute_difference_in_changes_between_members_as_percent_of_their_mean_size": 64.5}, "CCSD(T) on a cluster against r²SCAN+rVV10": {"on_each_member's_sign": {"agree": 2, "disagree": 0}, "on_each_pair's_order": {"agree": 1, "disagree": 0}, "mean_difference": 0.14, "mean_absolute_difference_as_percent_of_the_mean_size": 40.6, "mean_absolute_difference_in_changes_between_members_as_percent_of_their_mean_size": 30.8}}}, {"quantity": "the saddle's energy from the gas, in eV", "methods_and_checks": [{"for": ["(001)-2×1 with rebonded SB steps, at two neighbouring rebonded atoms at a step's foot (bare Si and bare Ge)"], "about": "Plane-wave PAW DFT on slabs in the DFT code, with no zero-point terms. A learned potential proposed the structures, r²SCAN+rVV10 converged them, and any other method is a single point on those. This sort of step missed our check against measurements. Against 3 measured activation energies of hydrides' and HCl's sticking on Si(001) and Ge(001), with zero-point terms added and the lowest of our mechanisms for each, r²SCAN+rVV10 was off by 0.33 eV on average (98% of their mean size), and too low in each. On the same structures the error was 0.26 eV (77%) in HSE06-D3(BJ), 0.21 eV (62%) in rev-vdW-DF2, 0.19 eV (57%) in RPBE. An apparent activation energy of sticking is only a rough measure of the saddle's energy from the gas. RPBE has no dispersion term, so can put a state that dispersion binds, as it does a large adsorbed molecule, far too high. The methods' agreement is therefore also counted without it."}, {"for": ["(001)-2×1, at the two atoms of one dimer (bare Si and bare Ge)", "(110), at two bonded surface atoms (bare Si and bare Ge)"], "about": "Plane-wave PAW DFT on slabs in the DFT code, with no zero-point terms. A learned potential proposed the structures, r²SCAN+rVV10 converged them, and any other method is a single point on those. This sort of step missed our check against measurements. Against 3 measured activation energies of hydrides' and HCl's sticking on Si(001) and Ge(001), with zero-point terms added and the lowest of our mechanisms for each, r²SCAN+rVV10 was off by 0.33 eV on average (98% of their mean size), and too low in each. On the same structures the error was 0.26 eV (77%) in HSE06-D3(BJ), 0.21 eV (62%) in rev-vdW-DF2, 0.19 eV (57%) in RPBE. An apparent activation energy of sticking is only a rough measure of the saddle's energy from the gas. RPBE has no dispersion term, so can put a state that dispersion binds, as it does a large adsorbed molecule, far too high. The methods' agreement is therefore also counted without it. A value “on a cluster” is a hybrid's on the slab, corrected to the named method on a cluster that is cut from it, and so isn't independent of that hybrid's."}], "members": [{"member": "(001)-2×1 with rebonded SB steps, at two neighbouring rebonded atoms at a step's foot (bare Si and bare Ge)", "r²SCAN+rVV10": -0.22, "HSE06-D3(BJ)": -0.3, "rev-vdW-DF2": -0.38, "RPBE": 0.02}, {"member": "(001)-2×1, at the two atoms of one dimer (bare Si and bare Ge)", "r²SCAN+rVV10": -0.08, "CCSD(T) on a cluster": 0.07, "HSE06-D3(BJ)": -0.13, "rev-vdW-DF2": 0.06, "RPBE": 0.42, "ωB97M-V": 0.02}, {"member": "(110), at two bonded surface atoms (bare Si and bare Ge)", "r²SCAN+rVV10": 0.05, "CCSD(T) on a cluster": 0.23, "HSE06-D3(BJ)": 0.0, "rev-vdW-DF2": 0.19, "RPBE": 0.61, "ωB97M-V on a cluster": 0.18}], "agreement": {"margin": 0.03, "all methods but RPBE and CCSD(T) on a cluster and ωB97M-V on a cluster": {"on_each_member's_sign": {"agree": 1, "disagree": 1, "too_close_to_tell": 1}, "on_each_pair's_order": {"agree": 3, "disagree": 0}}, "all methods": {"on_each_member's_sign": {"agree": 0, "disagree": 1, "too_close_to_tell": 2}, "on_each_pair's_order": {"agree": 3, "disagree": 0}}, "HSE06-D3(BJ) against r²SCAN+rVV10": {"on_each_member's_sign": {"agree": 2, "disagree": 0, "too_close_to_tell": 1}, "on_each_pair's_order": {"agree": 3, "disagree": 0}, "mean_difference": -0.06, "mean_absolute_difference_as_percent_of_the_mean_size": 51.4, "mean_absolute_difference_in_changes_between_members_as_percent_of_their_mean_size": 11.1}, "rev-vdW-DF2 against r²SCAN+rVV10": {"on_each_member's_sign": {"agree": 2, "disagree": 1}, "on_each_pair's_order": {"agree": 3, "disagree": 0}, "mean_difference": 0.04, "mean_absolute_difference_as_percent_of_the_mean_size": 125.7, "mean_absolute_difference_in_changes_between_members_as_percent_of_their_mean_size": 111.1}, "RPBE against r²SCAN+rVV10": {"on_each_member's_sign": {"agree": 1, "disagree": 1, "too_close_to_tell": 1}, "on_each_pair's_order": {"agree": 3, "disagree": 0}, "mean_difference": 0.433, "mean_absolute_difference_as_percent_of_the_mean_size": 371.4, "mean_absolute_difference_in_changes_between_members_as_percent_of_their_mean_size": 118.5}, "CCSD(T) on a cluster against r²SCAN+rVV10": {"on_each_member's_sign": {"agree": 1, "disagree": 1}, "on_each_pair's_order": {"agree": 1, "disagree": 0}, "mean_difference": 0.165, "mean_absolute_difference_as_percent_of_the_mean_size": 253.8, "mean_absolute_difference_in_changes_between_members_as_percent_of_their_mean_size": 23.1}}}, {"quantity": "the adsorption energy, in eV", "methods_and_checks": [{"for": ["(001)-2×1 with rebonded SB steps, at two neighbouring rebonded atoms at a step's foot (bare Si and bare Ge)"], "about": "Plane-wave PAW DFT on slabs in the DFT code, with no zero-point terms. A learned potential proposed the structures, r²SCAN+rVV10 converged them, and any other method is a single point on those. This sort of step missed our check against measurements. Against 3 measured activation energies of hydrides' and HCl's sticking on Si(001) and Ge(001), with zero-point terms added and the lowest of our mechanisms for each, r²SCAN+rVV10 was off by 0.33 eV on average (98% of their mean size), and too low in each. On the same structures the error was 0.26 eV (77%) in HSE06-D3(BJ), 0.21 eV (62%) in rev-vdW-DF2, 0.19 eV (57%) in RPBE. An apparent activation energy of sticking is only a rough measure of the saddle's energy from the gas. RPBE has no dispersion term, so can put a state that dispersion binds, as it does a large adsorbed molecule, far too high. The methods' agreement is therefore also counted without it."}, {"for": ["(001)-2×1, at the two atoms of one dimer (bare Si and bare Ge)", "(110), at two bonded surface atoms (bare Si and bare Ge)"], "about": "Plane-wave PAW DFT on slabs in the DFT code, with no zero-point terms. A learned potential proposed the structures, r²SCAN+rVV10 converged them, and any other method is a single point on those. This sort of step missed our check against measurements. Against 3 measured activation energies of hydrides' and HCl's sticking on Si(001) and Ge(001), with zero-point terms added and the lowest of our mechanisms for each, r²SCAN+rVV10 was off by 0.33 eV on average (98% of their mean size), and too low in each. On the same structures the error was 0.26 eV (77%) in HSE06-D3(BJ), 0.21 eV (62%) in rev-vdW-DF2, 0.19 eV (57%) in RPBE. An apparent activation energy of sticking is only a rough measure of the saddle's energy from the gas. RPBE has no dispersion term, so can put a state that dispersion binds, as it does a large adsorbed molecule, far too high. The methods' agreement is therefore also counted without it. A value “on a cluster” is a hybrid's on the slab, corrected to the named method on a cluster that is cut from it, and so isn't independent of that hybrid's."}], "members": [{"member": "(001)-2×1 with rebonded SB steps, at two neighbouring rebonded atoms at a step's foot (bare Si and bare Ge)", "r²SCAN+rVV10": -0.32, "HSE06-D3(BJ)": -0.45, "rev-vdW-DF2": -0.51, "RPBE": -0.07}, {"member": "(001)-2×1, at the two atoms of one dimer (bare Si and bare Ge)", "r²SCAN+rVV10": -0.36, "CCSD(T) on a cluster": -0.34, "HSE06-D3(BJ)": -0.45, "rev-vdW-DF2": -0.32, "RPBE": 0.05, "ωB97M-V": -0.43}, {"member": "(110), at two bonded surface atoms (bare Si and bare Ge)", "r²SCAN+rVV10": -0.37, "CCSD(T) on a cluster": -0.34, "HSE06-D3(BJ)": -0.46, "rev-vdW-DF2": -0.32, "RPBE": 0.17, "ωB97M-V on a cluster": -0.41}], "agreement": {"margin": 0.03, "all methods but RPBE and CCSD(T) on a cluster and ωB97M-V on a cluster": {"on_each_member's_sign": {"agree": 3, "disagree": 0}, "on_each_pair's_order": {"agree": 0, "disagree": 2, "too_close_to_tell": 1}}, "all methods": {"on_each_member's_sign": {"agree": 1, "disagree": 2}, "on_each_pair's_order": {"agree": 0, "disagree": 2, "too_close_to_tell": 1}}, "HSE06-D3(BJ) against r²SCAN+rVV10": {"on_each_member's_sign": {"agree": 3, "disagree": 0}, "on_each_pair's_order": {"agree": 0, "disagree": 0, "too_close_to_tell": 3}, "mean_difference": -0.103, "mean_absolute_difference_as_percent_of_the_mean_size": 29.5, "mean_absolute_difference_in_changes_between_members_as_percent_of_their_mean_size": 80.0}, "rev-vdW-DF2 against r²SCAN+rVV10": {"on_each_member's_sign": {"agree": 3, "disagree": 0}, "on_each_pair's_order": {"agree": 0, "disagree": 2, "too_close_to_tell": 1}, "mean_difference": -0.0333, "mean_absolute_difference_as_percent_of_the_mean_size": 26.7, "mean_absolute_difference_in_changes_between_members_as_percent_of_their_mean_size": 480.0}, "RPBE against r²SCAN+rVV10": {"on_each_member's_sign": {"agree": 1, "disagree": 2}, "on_each_pair's_order": {"agree": 0, "disagree": 2, "too_close_to_tell": 1}, "mean_difference": 0.4, "mean_absolute_difference_as_percent_of_the_mean_size": 114.3, "mean_absolute_difference_in_changes_between_members_as_percent_of_their_mean_size": 580.0}, "CCSD(T) on a cluster against r²SCAN+rVV10": {"on_each_member's_sign": {"agree": 2, "disagree": 0}, "on_each_pair's_order": {"agree": 0, "disagree": 0, "too_close_to_tell": 1}, "mean_difference": 0.025, "mean_absolute_difference_as_percent_of_the_mean_size": 6.8, "mean_absolute_difference_in_changes_between_members_as_percent_of_their_mean_size": null}}}, {"quantity": "the reaction energy, in eV", "methods_and_checks": [{"for": ["(001)-2×1 with rebonded SB steps, at two neighbouring rebonded atoms at a step's foot (bare Si and bare Ge)"], "about": "Plane-wave PAW DFT on slabs in the DFT code, with no zero-point terms. A learned potential proposed the structures, r²SCAN+rVV10 converged them, and any other method is a single point on those. This sort of step missed our check against measurements. Against 3 measured activation energies of hydrides' and HCl's sticking on Si(001) and Ge(001), with zero-point terms added and the lowest of our mechanisms for each, r²SCAN+rVV10 was off by 0.33 eV on average (98% of their mean size), and too low in each. On the same structures the error was 0.26 eV (77%) in HSE06-D3(BJ), 0.21 eV (62%) in rev-vdW-DF2, 0.19 eV (57%) in RPBE. An apparent activation energy of sticking is only a rough measure of the saddle's energy from the gas. RPBE has no dispersion term, so can put a state that dispersion binds, as it does a large adsorbed molecule, far too high. The methods' agreement is therefore also counted without it."}, {"for": ["(001)-2×1, at the two atoms of one dimer (bare Si and bare Ge)", "(110), at two bonded surface atoms (bare Si and bare Ge)"], "about": "Plane-wave PAW DFT on slabs in the DFT code, with no zero-point terms. A learned potential proposed the structures, r²SCAN+rVV10 converged them, and any other method is a single point on those. This sort of step missed our check against measurements. Against 3 measured activation energies of hydrides' and HCl's sticking on Si(001) and Ge(001), with zero-point terms added and the lowest of our mechanisms for each, r²SCAN+rVV10 was off by 0.33 eV on average (98% of their mean size), and too low in each. On the same structures the error was 0.26 eV (77%) in HSE06-D3(BJ), 0.21 eV (62%) in rev-vdW-DF2, 0.19 eV (57%) in RPBE. An apparent activation energy of sticking is only a rough measure of the saddle's energy from the gas. RPBE has no dispersion term, so can put a state that dispersion binds, as it does a large adsorbed molecule, far too high. The methods' agreement is therefore also counted without it. A value “on a cluster” is a hybrid's on the slab, corrected to the named method on a cluster that is cut from it, and so isn't independent of that hybrid's."}], "members": [{"member": "(001)-2×1 with rebonded SB steps, at two neighbouring rebonded atoms at a step's foot (bare Si and bare Ge)", "r²SCAN+rVV10": -2.29, "HSE06-D3(BJ)": -2.42, "rev-vdW-DF2": -2.2, "RPBE": -1.84}, {"member": "(001)-2×1, at the two atoms of one dimer (bare Si and bare Ge)", "r²SCAN+rVV10": -2.13, "CCSD(T) on a cluster": -2.2, "HSE06-D3(BJ)": -2.22, "rev-vdW-DF2": -1.85, "RPBE": -1.48, "ωB97M-V": -2.23}, {"member": "(110), at two bonded surface atoms (bare Si and bare Ge)", "r²SCAN+rVV10": -2.06, "CCSD(T) on a cluster": -2.12, "HSE06-D3(BJ)": -2.16, "rev-vdW-DF2": -1.77, "RPBE": -1.3, "ωB97M-V on a cluster": -2.12}], "agreement": {"margin": 0.03, "all methods but RPBE and CCSD(T) on a cluster and ωB97M-V on a cluster": {"on_each_member's_sign": {"agree": 3, "disagree": 0}, "on_each_pair's_order": {"agree": 3, "disagree": 0}}, "all methods": {"on_each_member's_sign": {"agree": 3, "disagree": 0}, "on_each_pair's_order": {"agree": 3, "disagree": 0}}, "HSE06-D3(BJ) against r²SCAN+rVV10": {"on_each_member's_sign": {"agree": 3, "disagree": 0}, "on_each_pair's_order": {"agree": 3, "disagree": 0}, "mean_difference": -0.107, "mean_absolute_difference_as_percent_of_the_mean_size": 4.9, "mean_absolute_difference_in_changes_between_members_as_percent_of_their_mean_size": 17.4}, "rev-vdW-DF2 against r²SCAN+rVV10": {"on_each_member's_sign": {"agree": 3, "disagree": 0}, "on_each_pair's_order": {"agree": 3, "disagree": 0}, "mean_difference": 0.22, "mean_absolute_difference_as_percent_of_the_mean_size": 10.2, "mean_absolute_difference_in_changes_between_members_as_percent_of_their_mean_size": 87.0}, "RPBE against r²SCAN+rVV10": {"on_each_member's_sign": {"agree": 3, "disagree": 0}, "on_each_pair's_order": {"agree": 3, "disagree": 0}, "mean_difference": 0.62, "mean_absolute_difference_as_percent_of_the_mean_size": 28.7, "mean_absolute_difference_in_changes_between_members_as_percent_of_their_mean_size": 134.8}, "CCSD(T) on a cluster against r²SCAN+rVV10": {"on_each_member's_sign": {"agree": 2, "disagree": 0}, "on_each_pair's_order": {"agree": 1, "disagree": 0}, "mean_difference": -0.065, "mean_absolute_difference_as_percent_of_the_mean_size": 3.1, "mean_absolute_difference_in_changes_between_members_as_percent_of_their_mean_size": 14.3}}}]}